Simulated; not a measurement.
{"material": "amorphous Ta₈₈Si₁₂ oxide", "family": "optical oxide films and glasses", "design": {"base": "Ta", "second": "Si", "second_percent": 12, "third": null, "third_percent": 0, "fourth": null, "fourth_percent": 0}, "nominal_atomic_percent": {"O": 70.93, "Si": 3.49, "Ta": 25.58}, "method": "One cell of this glass, which learned potentials quenched from the melt and DFT then relaxed. One cell's values scatter about the glass's. Springs kept the hot anions from pairing. So fast a quench leaves more disorder than a real glass has, and the composition may really crystallise or unmix. VASP then calculated the cells in r²SCAN+rVV10 at one k-point, without spin. A cell counts as relaxed if no force is over 0.15 eV/Å. A learned potential proposes how the ions follow a strain or a field, and directions in which it slides are pinned. That can leave one cell's modulus a fifth too high. The moduli are Voigt's averages, an upper bound. Neighbours are counted within 1.32 times the cation's usual distance to its three nearest anions, and their means are over the cations. The mean bond length averages each kind of bond's median. The formation energy is from the elements' crystals and molecules, whose runs had their own cutoff and k-meshes, with no correction. The electrons' responses are plain r²SCAN's. The spectrum is of independent electrons on a finer mesh, with the empty bands raised by HSE06's shift. Tauc's line is fitted where α is 30,000 to 200,000 per cm, and no gap is given where it ends well below the cells' lowest transitions. The index is at 633 nm, from ε∞ in a finite field, with that spectrum's dispersion.", "check_against_measurements": {"summary": "Against measurements on dense films and bulk glasses of oxides and oxynitrides, this method's mean error, and its root-mean-square error in a change, were: density 1% low and 5% (45 cases); Young's modulus 18% low and 21% (29 cases); index 1% high and 3% (34 cases); dielectric constant κ 3% low and 37% (76 cases); Tauc gap 13% low and 23% (31 cases, and 1 with no value). Over amorphous materials of all sorts, they were 1% high and 2% for 50 bond lengths, and 1% high and 13% for 53 coordination numbers. No formation energy or thermal conductivity was compared.", "properties": {"density": {"bar": "met", "least_change_taken_as_resolved": "12%"}, "Young's modulus": {"bar": "missed, with an error in a change of 21% (23% among films), against a bar of 11% and 64% for predicting no change", "least_change_taken_as_resolved": "26%"}, "refractive index": {"bar": "missed, with an error in a change of 4.1% among films, against a bar of 3.5% and 19% for predicting no change", "least_change_taken_as_resolved": "7%"}, "dielectric constant κ": {"bar": "missed, with an error in a change of 37% (45% among films), against a bar of 15% and 90% for predicting no change", "least_change_taken_as_resolved": "57%"}, "Tauc gap": {"bar": "missed, with an error in a change of 23%, against a bar of 9% and 39% for predicting no change", "least_change_taken_as_resolved": "26%"}, "mean bond length": {"bar": "missed, with an error in a change of 2.7% among films, against a bar of 2% and 22% for predicting no change", "least_change_taken_as_resolved": "4%"}, "mean coordination number": {"bar": "missed, with an error in a change of 13% (15% among films), against a bar of 10% and 69% for predicting no change", "least_change_taken_as_resolved": "17%"}}}, "atoms_in_the_cell": {"O": 73, "Si": 4, "Ta": 26}, "density_g_per_cm3": 6.774, "youngs_modulus_gpa": 96.719, "mean_coordination": 5.533, "mean_bond_length_angstrom": 1.93, "formation_energy_ev_per_atom": -3.014, "static_dielectric_constant": 15.4, "refractive_index": 2.025, "tauc_gap_ev": 4.829, "bulk_modulus_gpa": 71.593, "shear_modulus_gpa": 37.934, "electronic_dielectric_constant": 3.938, "hse06_gap_between_levels_at_gamma_ev": 4.787, "failures": [], "structure_from_the_learned_potential": {"cubic_cell_side_angstrom": 11.525, "positions_angstrom": {"O": [[7.04, 0.042, 6.251], [11.009, 10.577, 3.203], [3.945, 6.149, 7.512], [5.874, 6.281, 2.968], [2.915, 7.994, 10.868], [0.109, 11.329, 6.473], [6.83, 2.679, 4.212], [2.794, 10.33, 9.358], [1.453, 5.767, 6.72], [7.363, 0.503, 2.398], [6.358, 2.649, 11.042], [5.761, 8.825, 1.757], [11.39, 8.691, 1.61], [9.308, 10.95, 9.616], [1.965, 10.136, 2.741], [0.231, 7.586, 10.213], [11.013, 1.289, 10.191], [3.29, 7.671, 2.665], [9.59, 8.684, 11.181], [0.887, 6.021, 0.567], [7.396, 5.263, 9.864], [9.043, 3.509, 10.214], [9.813, 5.608, 8.765], [2.519, 2.16, 3.523], [8.735, 9.217, 2.375], [5.627, 3.798, 8.361], [8.555, 6.893, 6.892], [5.761, 5.144, 5.672], [2.928, 3.638, 7.865], [0.574, 8.29, 4.161], [1.527, 3.444, 1.464], [2.238, 7.808, 8.285], [3.522, 2.676, 11.002], [3.94, 9.778, 4.551], [1.42, 0.745, 0.764], [1.186, 4.073, 4.704], [8.321, 4.885, 5.134], [7.775, 10.479, 0.229], [4.569, 10.687, 7.151], [4.813, 8.708, 9.113], [1.256, 1.345, 8.406], [5.196, 0.64, 4.567], [7.991, 4.913, 2.707], [9.057, 0.912, 4.771], [10.223, 6.817, 2.35], [4.787, 1.625, 1.984], [8.686, 9.655, 7.366], [9.716, 9.654, 5.032], [6.845, 10.314, 4.016], [9.616, 5.892, 11.402], [4.019, 1.154, 8.879], [8.154, 3.811, 7.611], [10.719, 5.853, 5.304], [1.259, 3.358, 10.463], [5.312, 6.892, 11.327], [10.403, 10.996, 0.56], [6.423, 8.726, 5.965], [10.869, 2.264, 1.688], [6.563, 10.61, 8.976], [10.705, 4.198, 3.216], [4.889, 3.963, 3.292], [1.279, 9.805, 11.409], [4.241, 2.971, 5.693], [2.753, 7.74, 5.621], [8.958, 7.474, 4.332], [10.958, 3.991, 6.817], [7.386, 1.54, 8.772], [3.116, 5.413, 10.122], [0.146, 10.047, 8.829], [0.093, 1.432, 4.146], [4.9, 11.439, 11.003], [9.628, 0.865, 7.554], [3.634, 5.512, 1.272]], "Si": [[9.278, 10.291, 11.12], [2.561, 6.908, 6.977], [0.412, 4.887, 5.859], [9.003, 5.165, 10.104]], "Ta": [[10.681, 11.489, 4.915], [11.133, 0.304, 8.498], [4.295, 2.274, 3.872], [7.189, 10.074, 2.006], [9.52, 5.543, 3.64], [2.461, 8.714, 3.929], [6.561, 4.646, 3.992], [4.128, 7.117, 9.882], [8.303, 8.462, 6.0], [4.587, 4.339, 6.977], [1.471, 8.986, 9.67], [7.254, 0.828, 4.252], [4.923, 1.648, 0.145], [2.638, 2.372, 9.137], [0.315, 2.095, 0.141], [10.807, 7.312, 0.259], [4.835, 7.045, 1.687], [10.367, 8.603, 3.387], [5.414, 10.334, 5.546], [7.279, 3.29, 9.416], [7.969, 11.382, 8.033], [2.235, 4.848, 0.203], [0.605, 10.573, 1.399], [9.322, 5.041, 6.99], [0.665, 2.946, 3.184], [4.628, 10.699, 9.108]]}}, "structure_relaxed_by_dft": {"cubic_cell_side_angstrom": 11.363, "positions_angstrom": {"O": [[7.022, 0.006, 6.093], [10.576, 10.489, 3.277], [3.967, 6.099, 7.554], [5.69, 6.353, 2.892], [3.106, 7.929, 10.961], [0.369, 10.847, 6.363], [6.542, 2.697, 4.007], [2.851, 10.22, 9.245], [1.491, 5.652, 6.695], [7.307, 0.566, 2.224], [6.277, 2.553, 10.861], [5.54, 8.788, 1.517], [11.072, 8.738, 1.655], [9.305, 10.829, 9.292], [1.793, 10.203, 2.98], [0.336, 7.554, 10.214], [10.748, 1.477, 9.636], [3.124, 7.713, 2.692], [9.516, 8.665, 10.95], [0.748, 5.942, 0.648], [7.284, 5.182, 9.531], [8.939, 3.516, 10.193], [9.764, 5.494, 8.593], [2.499, 2.054, 3.347], [8.445, 9.027, 2.299], [5.636, 3.578, 8.143], [8.259, 6.595, 6.798], [5.65, 5.15, 5.581], [2.951, 3.574, 7.891], [0.42, 8.213, 4.196], [1.076, 3.343, 1.303], [2.312, 7.691, 8.416], [3.422, 3.016, 11.003], [3.706, 9.783, 4.689], [1.759, 1.029, 10.869], [1.25, 4.032, 4.55], [8.207, 4.688, 4.989], [7.748, 10.439, 0.106], [4.608, 10.763, 7.205], [4.872, 8.574, 9.091], [1.418, 1.222, 8.141], [5.086, 0.719, 4.569], [7.813, 4.916, 2.558], [8.895, 1.057, 4.558], [10.112, 6.699, 2.359], [4.703, 1.658, 1.866], [8.493, 9.273, 7.397], [9.373, 9.498, 5.058], [6.561, 10.253, 3.819], [9.334, 5.956, 11.217], [4.121, 1.269, 9.303], [8.146, 3.578, 7.464], [10.603, 5.679, 5.175], [1.07, 3.413, 10.177], [5.273, 6.555, 11.153], [10.369, 11.104, 0.309], [6.183, 8.609, 5.861], [0.269, 1.18, 1.822], [6.601, 10.417, 8.923], [10.407, 3.796, 3.066], [4.695, 4.058, 3.17], [1.455, 9.871, 0.226], [4.061, 3.013, 5.551], [2.672, 7.673, 5.697], [8.724, 7.27, 4.291], [10.91, 3.82, 6.697], [7.556, 1.441, 8.646], [2.888, 5.451, 10.002], [0.304, 9.942, 8.969], [0.075, 1.429, 4.428], [4.965, 11.127, 11.061], [9.637, 0.507, 6.965], [3.416, 5.473, 1.335]], "Si": [[9.239, 10.255, 10.828], [2.536, 6.839, 7.059], [0.494, 4.77, 5.772], [8.869, 5.152, 9.91]], "Ta": [[10.426, 11.323, 5.108], [11.146, 0.183, 8.226], [4.284, 2.302, 3.733], [6.988, 10.01, 1.81], [9.388, 5.306, 3.521], [2.302, 8.651, 4.041], [6.361, 4.712, 3.86], [4.117, 6.944, 9.71], [8.032, 8.205, 5.962], [4.508, 4.257, 6.896], [1.642, 8.93, 9.945], [7.136, 0.856, 4.075], [4.743, 1.654, 11.362], [2.509, 2.34, 9.188], [0.265, 1.922, 11.247], [10.61, 7.254, 0.343], [4.612, 7.05, 1.57], [10.036, 8.496, 3.409], [5.268, 10.296, 5.533], [7.246, 3.173, 9.274], [7.917, 11.112, 7.837], [2.101, 4.748, 0.223], [0.462, 10.578, 1.673], [9.238, 4.86, 6.841], [0.692, 2.725, 3.206], [4.697, 10.526, 9.179]]}}, "run_times": ["melt and quench on the learned potential PET-MAD-S 1.6, 3 runs (100 atoms): 4,510 to 5,282 s each on 4 vCPUs (AMD EPYC, Intel Xeon).", "r²SCAN+rVV10 relaxation in VASP, 6 runs (100 to 103 atoms): 357 to 2,614 s each on 16 vCPUs (AMD EPYC, Intel Xeon).", "r²SCAN response to a field in VASP, 4 runs (100 to 103 atoms): 1,114 to 2,013 s each on 16 vCPUs (AMD EPYC, Intel Xeon).", "r²SCAN response to a field in VASP (again, by damped steps, as the Born charges had missed their sum rule), 2 runs (100 atoms): 4,191 to 5,110 s each on 16 vCPUs (AMD EPYC).", "r²SCAN+rVV10 force constants in VASP, 4 runs (100 to 103 atoms): 669 to 755 s each on 16 vCPUs (AMD EPYC).", "r²SCAN+rVV10 elastic constants in VASP, 6 runs (100 to 103 atoms): 776 to 1,667 s each on 16 vCPUs (AMD EPYC, Intel Xeon).", "HSE06 levels in VASP, 4 runs (100 to 103 atoms): 207 to 348 s each on 16 vCPUs (AMD EPYC, Intel Xeon).", "r²SCAN optical spectrum in VASP, 4 runs (100 to 103 atoms): 574 to 977 s each on 16 vCPUs (AMD EPYC, Intel Xeon).", "melt and quench on the learned potential PET-MAD-S 1.6 (with VASP's single points, to correct its pressure), 3 runs (103 atoms): 5,629 to 8,581 s each on 4 vCPUs (AMD EPYC)."]}